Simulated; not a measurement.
{"formula": "YRhO3", "space_group": "Pnma", "property": "spin–orbit splittings at the band edges", "method": {"name": "r²SCAN with spin–orbit coupling", "program": "dft", "known_error": "In our tests on 11 semiconductors with no atom heavier than tellurium, r²SCAN's split-off energies were typically 5% under the measured ones (in Carrier and Wei, arXiv:cond-mat/0403409), while its gaps are usually too narrow, and its spin splittings have had only one test against measurement (Sakano et al., arXiv:1205.3005)."}, "notes": ["The bands, and so the gap, were made self-consistent with spin–orbit coupling, with no atom moved.", "The crystal has an inversion, which with time reversal keeps every level twofold, so no band's spins are split.", "The remaining notes are on the crystal's structure and ground state.", "In our tests on compounds of Rh, Ir, Pd, Pt or Au with oxygen or a halogen, the gap in r²SCAN was typically 30 to 50% narrower than HSE06's, which may itself be too wide."], "structure": {"cell": {"a": 5.751, "b": 7.586, "c": 5.227}, "sites": [["Y", "4c", 0.0836, 0.25, 0.4705], ["Rh", "4a", 0, 0, 0], ["O", "4c", 0.4489, 0.25, 0.6317], ["O", "8d", 0.1907, 0.5615, 0.6775]], "relaxed_in": "r²SCAN", "starting_structure": "a calculated one from the Materials Project"}, "values": {"r²SCAN_gap_without_the_coupling_eV": 1.2, "r²SCAN_gap_with_the_coupling_eV": 1.18, "valence_top_at": "Γ", "conduction_bottom_at": "Γ", "valence_spin_splitting_meV": 0, "valence_spin_splitting_coefficient_α_eV_Å": 0, "conduction_spin_splitting_meV": 0, "conduction_spin_splitting_coefficient_α_eV_Å": 0}, "ground_state": {"method": "r²SCAN", "program": "dft", "energy_above_hull_meV_per_atom": 0, "magnetic_order": "none"}, "notes_on_the_results": {"notes": ["Without the coupling, neither edge is a threefold level that lies clear of the other bands, so no split-off energy is given."]}, "run_times": {"this_property": ["r²SCAN+SOC single point with band energies (20 atoms, 54 k-points, with a search for the band edges over many further k-points): 20 s on 16 vCPUs (AMD EPYC)."]}}